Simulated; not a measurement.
{"formula": "Ca2PaPuO8", "space_group": "Cmmm", "property": "Bader charges", "method": {"name": "r²SCAN, with Bader's analysis of the density", "program": "our DFT code", "known_error": "In our tests on over 100 crystals, our DFT code's and VASP's mean charges of an element differed by 0.01 e in the median, and by about 0.3 e at most, in perchlorates, where our DFT code's match a calculation with all the electrons."}, "notes": ["Sites are numbered by element in the order of the structure's list, and are given only where an element's atoms differ by 0.05 e or more.", "A Bader charge is not an oxidation state: in a salt it's usually smaller, and in an alloy it also counts how the atoms share the space.", "Our own script averages the atoms' charges, and gives any maximum of the density on a bond between two like atoms of a non-metal or metalloid to those atoms.", "The values leave out spin–orbit coupling.", "The remaining notes are on the crystal's structure and ground state.", "Few compounds of Pa have been made, so a missing competing phase is likelier than usual.", "A partly filled 5f shell has several states in r²SCAN, and a calculation can end in one that is up to 0.1 eV per atom above the lowest, with another gap and another ranking of the magnetic orders.", "r²SCAN puts the filled 5f levels of plutonium too high and the empty ones too low, so the real gap may be much wider than r²SCAN's, as it was by 1.5 to 2 eV in our tests of three dioxides.", "With spin–orbit coupling a gap in r²SCAN is usually too narrow, so it needn't be nearer the real one than the gap without.", "r²SCAN can choose the wrong magnetic order, or give one to a crystal that really has none."], "caution": "The crystal's structure or ground state is in some doubt; see the notes after the results.", "values": {"mean_charges_e": {"Ca": 1.63, "Pa": 2.94, "Pu": 2.77, "O": -1.12}, "charges_of_unlike_sites_e": {"O1": -1.26, "O2": -1.0, "O3": -1.11}, "mean_basin_volumes_Å3": {"Ca": 11.8, "Pa": 16.9, "Pu": 13.3, "O": 15.5}}, "structure": {"cell": {"a": 6.939, "b": 7.251, "c": 7.083}, "sites": [["Ca", "4k", 0, 0, 0.2498], ["Pa", "2b", 0.5, 0, 0], ["Pu", "2c", 0.5, 0, 0.5], ["O", "4g", 0.2113, 0, 0], ["O", "4h", 0.2279, 0, 0.5], ["O", "8n", 0, 0.3225, 0.2713]], "relaxed_in": "r²SCAN", "starting_structure": "a calculated one from the Alexandria database"}, "ground_state": {"method": "r²SCAN", "program": "our DFT code", "energy_above_hull_meV_per_atom": 68, "magnetic_order": "ferromagnetic", "kind_of_order_is_decided_in_this_method": false}, "notes_on_the_results": {"notes": ["The remaining notes are on the crystal's structure and ground state.", "The ground state's moments on plutonium are the spins alone, without the orbital moments that spin–orbit coupling brings. The real moments on plutonium, and their order, may be quite different, or they may vanish.", "The magnetic order is undecided, since the lowest states are too close to rank with confidence."]}, "run_times": {"this_property": ["Our DFT code, r²SCAN single point with Bader charges (12 atoms, 256 k-points, spin-polarised): 34 s on 16 vCPUs (Intel Xeon)."]}}